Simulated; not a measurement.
{"formula": "ScNbAl2", "space_group": "P4/mmm", "property": "Bader charges", "method": {"name": "r²SCAN, with Bader's analysis of the density", "program": "our DFT code", "known_error": "In our tests on over 100 crystals, our DFT code's and VASP's mean charges of an element differed by 0.01 e in the median, and by about 0.3 e at most, in perchlorates, where our DFT code's match a calculation with all the electrons."}, "notes": ["A Bader charge is not an oxidation state: in a salt it's usually smaller, and in an alloy it also counts how the atoms share the space.", "Our own script averages the atoms' charges, and gives any maximum of the density on a bond between two like atoms of a non-metal or metalloid to those atoms.", "Electrons between the atoms, as in an electride, count as an atom's unless the density has a maximum there."], "structure": {"cell": {"a": 4.155, "c": 4.097}, "sites": [["Sc", "1a", 0, 0, 0], ["Nb", "1c", 0.5, 0.5, 0], ["Al", "2e", 0, 0.5, 0.5]], "relaxed_in": "r²SCAN", "starting_structure": "a calculated one from the Alexandria database"}, "values": {"mean_charges_e": {"Sc": 1.32, "Nb": -0.27, "Al": -0.53}, "mean_basin_volumes_Å3": {"Sc": 11.1, "Nb": 21.4, "Al": 19.1}}, "ground_state": {"method": "r²SCAN", "program": "our DFT code", "energy_above_hull_meV_per_atom": 107, "magnetic_order": "none"}, "run_times": {"this_property": ["Our DFT code, r²SCAN single point with Bader charges (4 atoms, 2,816 k-points): 9 s on 4 vCPUs (AMD EPYC)."]}}